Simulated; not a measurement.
{"formula": "Bi12GeO20", "space_group": "I23", "property": "the gap in a hybrid that is tuned to an exact condition in this crystal", "method": {"name": "an optimally tuned hybrid, starting from the crystal as relaxed in r²SCAN", "program": "Our DFT code; Quantum ESPRESSO 7.5 and the patched development version 8.0dev_s227 for the tuning; Wannier90 4.0.3", "run_in": "an optimally tuned hybrid with spin–orbit coupling", "in_general": "It is a PBE-based variant of Wing et al.'s hybrid (arXiv:2012.03278). Exact exchange has a share 1/ε∞ at long range. At short range it is tuned until removing an electron from a valence Wannier function costs its level's depth. Elements beyond Ni bring spin–orbit coupling. On 16 simple solids' measured cells, ours missed measured gaps by 0.13 eV on average, 0.4 at worst, allowing for omitted zero-point motion. Quantum ESPRESSO gives the energies, Wannier90 the function, pydefect the images' term and our DFT code the bands. Our own scripts find the share and the function's level and spread, and take spin–orbit coupling and off-mesh edges from a simpler hybrid.", "caveats": ["With r²SCAN's permittivity in place of a hybrid's, this version's gaps lay 0.1 eV under the published method's on average in 16 solids, and 0.3 eV under at most."]}, "notes": ["The crystal as relaxed in r²SCAN was calculated, with no atom moved, in a hybrid based on PBE whose share of exact exchange changes smoothly with the distance between electrons, from one value to another, and is half-way at 1.3 Å. That distance, set by a range parameter of 0.2 per bohr, is held fixed. Quantum ESPRESSO and Wannier90 tuned the share, and our DFT code gave the bands.", "The share at short range was tuned on a Wannier function of the topmost isolated valence bands (59 per formula unit), the one whose mean level was highest in a first trial. Its centre is at O, and its spread is 1.65 Å².", "None of the solids behind this hybrid's stated error has an element beyond Ba, so its error here may be larger."], "values": {"band_gap_by_the_optimally_tuned_hybrid_in_eV": 3.54, "excess_of_the_least_direct_gap_over_the_band_gap_by_the_optimally_tuned_hybrid_in_eV": 0.26, "tuned_share_of_exact_exchange_at_short_range_in_%": 21.2, "spread_of_the_Wannier_function_that_it's_tuned_on_in_Å²": 1.65}, "structure": {"cell": {"a": 10.191}, "sites": [["Bi", "24f", 0.0165, 0.1762, 0.6813], ["Ge", "2a", 0, 0, 0], ["O", "8c", 0.1003, 0.1003, 0.1003], ["O", "8c", 0.3049, 0.3049, 0.3049], ["O", "24f", 0.0127, 0.3663, 0.2515]], "relaxed_in": "r²SCAN", "starting_structure": "a measured one from the Crystallography Open Database"}, "notes_on_the_results": {"notes": ["At long range the share is 17.6%, the inverse of the electronic permittivity, which by perturbation theory in r²SCAN is 5.68.", "In exact theory, taking an electron out of the highest filled level costs just that level's depth. A solid's bands are too spread out to show whether a hybrid obeys this, so it is asked of the function. In a cell of 33 atoms, with 0.45 eV added for the hole's periodic images, taking the electron out cost 0.13 eV more than the depth at a share of 18%, and 0.24 eV less than the depth at a share of 27%. A straight line through those gives the tuned share, 21.2%. An error of a tenth in the images' term would move that by 1.1 points.", "Band gap in the tuned hybrid, with spin–orbit coupling: 3.54 eV, indirect, from a point near k = (0.03, 0.02, 0.01) to a point near k = (0.68, 0, 0). The least direct gap is 3.80 eV, at a point near k = (0.03, 0.02, 0.01). Without the coupling the band gap is 3.89 eV. The change that the coupling makes was found on a coarser k-mesh. Here k is in the reciprocal axes of the conventional cell."]}, "run_times": {"this_calculation": ["Our DFT code, r²SCAN DFPT permittivity and Born charges with their ground state (33 atoms, 3×3×3 k-mesh, 4×4×4 k-mesh for the field's response in a reduced basis): 6.4 min on 16 vCPUs (Intel Xeon).", "pydefect, image-charge correction: 2 s on 4 vCPUs (AMD EPYC).", "Our DFT code, PBE-based global hybrid single point with band energies, 2 runs (33 atoms): 61 s (2×2×2 k-mesh, bands at 2 k-points) and 3.2 min (3×3×3 k-mesh, bands at 4 k-points) on 16 vCPUs (Intel Xeon).", "Our DFT code, range-separated hybrid single point, 2 runs (33 atoms): 53 s (2×2×2 k-mesh) and 95 s (3×3×3 k-mesh) on 16 vCPUs (Intel Xeon).", "Our DFT code, r²SCAN+SOC single point with band energies (33 atoms, 3×3×3 k-mesh, with a search for the band edges over many further k-points): 13 min on 16 vCPUs (AMD EPYC).", "Our DFT code, PBE-based global hybrid+SOC single point with band energies (33 atoms, 2×2×2 k-mesh, bands at 3 k-points): 11 min on 32 vCPUs (Intel Xeon)."]}}